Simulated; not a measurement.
{"property": "hyperfine couplings of a paramagnetic defect, as ESR and ENDOR would see them", "host": "wurtzite AlN", "formula": "AlN", "defect": "a vacancy of Al", "symbol": "v_Al", "charge": -2, "spin_S": "1/2", "method": "Every coupling is calculated by DFT, and not measured, in the plane-wave PAW program VASP 6.6.1 (a patched build), with the tensors as in Szász, Hornos, Marsman and Gali (Phys. Rev. B 88, 075202). Each is under its method's name: the screened hybrid HSE06; DD-PBE0, an unscreened hybrid with a share of 1/ε∞ = 0.236 of exact exchange (with ε∞ from r²SCAN in our DFT code); the meta-GGA r²SCAN; or the GGA PBEsol. With less exact exchange a trapped carrier tends to spread further. The cell has 160 sites, on r²SCAN's lattice from our DFT code, with the Γ point alone, a cutoff of 400 eV and the PAW files Al_GW and N. The starting structure and the spin came from an earlier search over sites, shapes and spins, in r²SCAN and HSE06 in our DFT code. HSE06 relaxed it at that spin, aiming at forces under 0.05 eV/Å. Each method was then made self-consistent at that one structure and spin, from HSE06's orbitals. To show the one k-point's error, which is probably smaller in the hybrids, PBEsol was also run on a 2×2×2 Monkhorst–Pack mesh. The contact term includes VASP's perturbative term for the core's polarisation at N, which VASP finds with a GGA's potential in every method. It leaves out the frozen core's polarisation at Al. The calculation is scalar-relativistic, with no spin–orbit coupling, and so has no g shift and no orbital term. It has no vibrations either. Nuclear spins, moments and abundances are from EasySpin's table, after Stone (IAEA INDC(NDS)-0658 and 0650).", "lab_check": "For nuclei other than transition-metal guests' own, the method passed its check against 73 measured couplings of 45 centres: HSE06's median error in a coupling's size was 7%, with 65 within 30%. DD-PBE0's was 7%, r²SCAN's 10% and PBEsol's 19%. HSE06's median error in 16 measured quadrupole couplings' sizes was 8%, and 58 of 71 centres had the point group of their source's model. Signs weren't checked, and many of the measured values were read from abstracts or from others' tables. Another 8 measured centres have no finished calculation.", "known_error": "In tests in HSE06 on a few centres, the largest coupling of the atom with the most spin changed by up to 7% in a cell twice as large (5 centres, in SiC, AlN, Si₃N₄ and HfO₂), by up to 3% with a higher cutoff and finer grids (9 centres), and by under 1% when relaxed further (10). In the first two of those tests, weaker couplings changed by up to 11% and 6%. All of those were at the Γ point. For five more centres in smaller cells of InGaZnO₄, In₂O₃ and ZnO, three of them at a mean-value point, the higher cutoff and finer grids changed none by over 4%. In narrower gaps the spin reaches further, and the errors are larger: for Se⁺ in Si, in PBEsol, 512 sites on a mesh changed the nearest Si's coupling by about 20%, and a weaker one by over a factor of two. Each PAW file was tested on a few small radicals or free ions, against all-electron X2C in PySCF in the same functional, with the coupling's operator by our own code. Each isotope below has VASP's error in a for the worst test with s-like spin, and for the worst with pure p or d spin, whose a comes from polarisation alone, where there was such a test. Those errors are percentages of the all-electron HSE06 value, and a positive one lies on the side away from zero. With p or d spin, much of r²SCAN's and PBEsol's difference from HSE06 in a is this error in the core's treatment, so b and the atoms' spins compare the functionals more fairly. The field gradients weren't tested in that way. Quadrupole couplings of B, Zn, Ga, Ge and In may be somewhat off. Searching 61 defects again, with three times the random moves, found a lower state at 7 of their 183 stable charges (4%).", "definitions": "Couplings are for H = S·A·I, with the state's whole spin S, and include the sign of the isotope's magnetic moment. The isotropic part a is the contact term. The axial part b is half of the dipolar principal value of largest size, so an axial tensor has a + 2b along its axis and a − b across it. At g = 2, 28.0 MHz splits a line by 1 mT. Vzz is the electric field gradient's principal value of largest size, and η is |Vxx − Vyy|/|Vzz|. In the methods other than HSE06, b and Vzz are from the principal values whose axes lie nearest to HSE06's. An atom's spin is the net spin, in electrons, of all the space that is nearer to it than to any other atom, so a vacancy's is shared among its neighbours. The parts by angular momentum are those within its PAW sphere, which misses much of a diffuse orbital and can take in some of a neighbour's. Places are in Å from the defect's middle. They and the axes are in the Cartesian frame of the primitive cell below. A small v is a vacancy.", "notes": ["The quadrupole coupling of Al may be somewhat too small, through its PAW file."], "structure_in_HSE06": {"in_words": "A 4-fold site of Al is empty.", "atoms_as_element_x_y_z_spin": ["N -1.70 -1.00 -0.64 0.03", "N 0.02 1.98 -0.64 0.03", "N 1.77 -1.02 -0.67 0.82", "N 0.02 -0.01 2.23 0.02"]}, "spin_on_all_atoms_by_element": {"HSE06": {"Al": 0.01, "N": 0.99}, "DD-PBE0": {"Al": 0.01, "N": 0.99}, "r²SCAN": {"Al": 0.0, "N": 1.0}, "PBEsol": {"Al": 0.02, "N": 0.98}, "PBEsol on the mesh": {"Al": 0.03, "N": 0.97}}, "isotopes": {"¹⁴N": {"I": "1", "γ/2π_MHz/T": 3.078, "Q_barn": 0.02044, "natural_abundance_percent": 99.632, "tests_on_radicals": {"with s-like spin": {"all_electron_a_in_HSE06_MHz": 127, "VASP's_error_percent": {"HSE06": 2, "r²SCAN": 13, "PBEsol": 5}}, "with pure p spin": {"all_electron_a_in_HSE06_MHz": 26.2, "VASP's_error_percent": {"HSE06": 6, "r²SCAN": 67, "PBEsol": 22}}, "VASP's_error_in_b_in_HSE06_percent": 3}}, "²⁷Al": {"I": "5/2", "γ/2π_MHz/T": 11.103, "Q_barn": 0.1466, "natural_abundance_percent": 100.0, "tests_on_radicals": {"with s-like spin": {"all_electron_a_in_HSE06_MHz": 640, "VASP's_error_percent": {"HSE06": -1, "r²SCAN": -5, "PBEsol": 0}}, "with pure p spin": {"all_electron_a_in_HSE06_MHz": -118, "VASP's_error_percent": {"HSE06": 4, "r²SCAN": 11, "PBEsol": -4}}, "VASP's_error_in_b_in_HSE06_percent": 0}}}, "about_the_shells": "No symmetry was imposed on the runs. The approximate point group has those of the crystal's operations that keep the nearby atoms within 0.07 Å (0.2 Å in a flexible network, if its bonds match), and the main spins and their couplings within 15%, in HSE06 or on a mesh if one was run. Spins and tensors are averaged over it, since the supercell and its k-point often have less symmetry than the defect. Where they split like nuclei by more than that, the group found is too low. A shell is the nuclei of one element that lie about as far from the defect's middle and whose principal values match within about 5% of the largest, by symmetry or by chance. Its values are their mean, and its place, neighbours and axis are those of one of them. Only the defect's own atoms, those with the most spin and the most strongly coupled are given, and none that lies nearly as close to the defect's image in the next cell. The values are for one frozen structure, whose spin can be gathered on fewer atoms than ESR finds. A real centre that hops or tunnels between like distortions shows their average, and one on another of the host's sites may differ.", "approximate_point_group": "Cs", "shells": [{"nucleus": "¹⁴N", "count": 1, "role": "the one with the most spin in HSE06", "place_Å": "1.77 -1.02 -0.67", "neighbours": "3 Al at 1.87 to 1.88 Å", "spin_on_each_atom": {"HSE06": 0.815, "DD-PBE0": 0.812, "r²SCAN": 0.753, "PBEsol": 0.609, "PBEsol on the mesh": 0.589}, "spin_in_its_sphere_in_HSE06": {"s": 0.021, "p": 0.512}, "isotropic_a_MHz": {"HSE06": 29.9, "DD-PBE0": 29.5, "r²SCAN": 49.9, "PBEsol": 19.3, "PBEsol on the mesh": 18.4}, "core's_part_of_a_in_HSE06_MHz": -36.7, "axial_b_MHz": {"HSE06": 37.0, "DD-PBE0": 36.9, "r²SCAN": 34.9, "PBEsol": 27.5, "PBEsol on the mesh": 26.4}, "principal_values_in_HSE06_MHz": [104, -7.12, -7.04], "axis_of_b_in_HSE06": "0.82 -0.47 -0.32", "quadrupole_coupling_eQVzz/h_MHz": {"HSE06": 5.37, "DD-PBE0": 5.35, "r²SCAN": 4.92, "PBEsol": 3.76, "PBEsol on the mesh": 3.58}, "η_in_HSE06": 0.03}, {"nucleus": "²⁷Al", "count": 2, "place_Å": "1.53 -2.73 0.03", "from_the_nearest_atom_with_the_most_spin_Å": 1.87, "neighbours": "4 N at 1.87 to 1.90 Å", "spin_on_each_atom": {"HSE06": 0.0, "DD-PBE0": 0.0, "r²SCAN": -0.002, "PBEsol": 0.002, "PBEsol on the mesh": 0.002}, "spin_in_its_sphere_in_HSE06": {"s": -0.003, "p": -0.005, "d": 0.004}, "isotropic_a_MHz": {"HSE06": -29.3, "DD-PBE0": -29.0, "r²SCAN": -28.8, "PBEsol": -21.8, "PBEsol on the mesh": -20.5}, "axial_b_MHz": {"HSE06": 1.19, "DD-PBE0": 1.19, "r²SCAN": 0.92, "PBEsol": 0.93, "PBEsol on the mesh": 0.88}, "principal_values_in_HSE06_MHz": [-30.8, -30.2, -26.9], "axis_of_b_in_HSE06": "0.40 0.79 -0.48", "quadrupole_coupling_eQVzz/h_MHz": {"HSE06": 3.85, "DD-PBE0": 3.85, "r²SCAN": 3.69, "PBEsol": 3.76, "PBEsol on the mesh": 3.73}, "η_in_HSE06": 0.75}, {"nucleus": "²⁷Al", "count": 1, "place_Å": "1.53 -0.89 -2.54", "from_the_nearest_atom_with_the_most_spin_Å": 1.88, "neighbours": "4 N at 1.86 to 1.90 Å", "spin_on_each_atom": {"HSE06": 0.003, "DD-PBE0": 0.003, "r²SCAN": 0.001, "PBEsol": 0.004, "PBEsol on the mesh": 0.004}, "spin_in_its_sphere_in_HSE06": {"s": -0.003, "p": -0.005, "d": 0.005}, "isotropic_a_MHz": {"HSE06": -25.9, "DD-PBE0": -25.7, "r²SCAN": -25.4, "PBEsol": -18.7, "PBEsol on the mesh": -18.0}, "axial_b_MHz": {"HSE06": 1.21, "DD-PBE0": 1.2, "r²SCAN": 0.97, "PBEsol": 0.85, "PBEsol on the mesh": 0.92}, "principal_values_in_HSE06_MHz": [-27.3, -26.9, -23.4], "axis_of_b_in_HSE06": "0.49 -0.28 0.83", "quadrupole_coupling_eQVzz/h_MHz": {"HSE06": -5.0, "DD-PBE0": -5.0, "r²SCAN": -4.78, "PBEsol": -4.75, "PBEsol on the mesh": -4.67}, "η_in_HSE06": 0.63}, {"nucleus": "¹⁴N", "count": 2, "place_Å": "4.65 -0.89 -0.59", "from_the_nearest_atom_with_the_most_spin_Å": 2.89, "neighbours": "4 Al at 1.89 to 1.90 Å", "spin_on_each_atom": {"HSE06": 0.034, "DD-PBE0": 0.034, "r²SCAN": 0.036, "PBEsol": 0.039, "PBEsol on the mesh": 0.035}, "spin_in_its_sphere_in_HSE06": {"s": 0.002, "p": 0.025}, "isotropic_a_MHz": {"HSE06": 3.77, "DD-PBE0": 3.71, "r²SCAN": 4.39, "PBEsol": 2.57, "PBEsol on the mesh": 2.67}, "core's_part_of_a_in_HSE06_MHz": -1.86, "axial_b_MHz": {"HSE06": 2.04, "DD-PBE0": 2.06, "r²SCAN": 2.19, "PBEsol": 2.18, "PBEsol on the mesh": 1.95}, "principal_values_in_HSE06_MHz": [7.86, 1.73, 1.72], "axis_of_b_in_HSE06": "1.00 0.06 0.03", "quadrupole_coupling_eQVzz/h_MHz": {"HSE06": -0.04, "DD-PBE0": -0.04, "r²SCAN": -0.05, "PBEsol": -0.05, "PBEsol on the mesh": 0.0}}, {"nucleus": "¹⁴N", "count": 2, "place_Å": "0.02 1.98 -0.64", "from_the_nearest_atom_with_the_most_spin_Å": 3.48, "neighbours": "3 Al at 1.79 to 1.80 Å", "spin_on_each_atom": {"HSE06": 0.03, "DD-PBE0": 0.031, "r²SCAN": 0.052, "PBEsol": 0.097, "PBEsol on the mesh": 0.093}, "spin_in_its_sphere_in_HSE06": {"s": 0.001, "p": 0.021}, "isotropic_a_MHz": {"HSE06": 2.25, "DD-PBE0": 2.22, "r²SCAN": 4.0, "PBEsol": 3.46, "PBEsol on the mesh": 3.42}, "core's_part_of_a_in_HSE06_MHz": -1.53, "axial_b_MHz": {"HSE06": 1.64, "DD-PBE0": 1.68, "r²SCAN": 2.62, "PBEsol": 4.37, "PBEsol on the mesh": 4.06}, "principal_values_in_HSE06_MHz": [5.54, 0.62, 0.6], "axis_of_b_in_HSE06": "-0.33 0.93 -0.17", "quadrupole_coupling_eQVzz/h_MHz": {"HSE06": -0.52, "DD-PBE0": -0.52, "r²SCAN": -0.4, "PBEsol": -0.36, "PBEsol on the mesh": -0.27}, "η_in_HSE06": 0.37}, {"nucleus": "²⁷Al", "count": 2, "place_Å": "3.11 -5.39 0.00", "from_the_nearest_atom_with_the_most_spin_Å": 4.62, "neighbours": "4 N at 1.88 to 1.90 Å", "spin_on_each_atom": {"HSE06": 0.003, "DD-PBE0": 0.003, "r²SCAN": 0.003, "PBEsol": 0.003, "PBEsol on the mesh": 0.003}, "spin_in_its_sphere_in_HSE06": {"p": 0.002, "d": 0.001}, "isotropic_a_MHz": {"PBEsol": -0.38, "PBEsol on the mesh": 2.03}, "axial_b_MHz": {"HSE06": 1.08, "DD-PBE0": 1.09, "r²SCAN": 1.14, "PBEsol": 1.2, "PBEsol on the mesh": 1.05}, "principal_values_in_HSE06_MHz": [3.21, -0.04, -0.03], "axis_of_b_in_HSE06": "-0.07 0.95 -0.29", "quadrupole_coupling_eQVzz/h_MHz": {"HSE06": 2.02, "DD-PBE0": 2.02, "r²SCAN": 1.96, "PBEsol": 1.91, "PBEsol on the mesh": 1.95}, "η_in_HSE06": 0.98}, {"nucleus": "²⁷Al", "count": 4, "place_Å": "0.00 1.79 -2.43", "from_the_nearest_atom_with_the_most_spin_Å": 3.76, "neighbours": "4 N at 1.80 to 1.93 Å", "spin_on_each_atom": {"HSE06": -0.001, "DD-PBE0": -0.001, "r²SCAN": -0.001, "PBEsol": 0.001, "PBEsol on the mesh": 0.001}, "isotropic_a_MHz": {"HSE06": -1.28, "DD-PBE0": -1.29, "r²SCAN": -2.38, "PBEsol": -3.72, "PBEsol on the mesh": -3.37}, "axial_b_MHz": {"HSE06": 0.33, "DD-PBE0": 0.33, "r²SCAN": 0.31, "PBEsol": 0.23, "PBEsol on the mesh": 0.2}, "principal_values_in_HSE06_MHz": [-1.67, -1.56, -0.61], "axis_of_b_in_HSE06": "-0.40 0.75 -0.52", "quadrupole_coupling_eQVzz/h_MHz": {"HSE06": -9.38, "DD-PBE0": -9.38, "r²SCAN": -8.98, "PBEsol": -8.76, "PBEsol on the mesh": -8.76}, "η_in_HSE06": 0.12}, {"nucleus": "²⁷Al", "count": 2, "place_Å": "-3.06 -0.02 -0.01", "from_the_nearest_atom_with_the_most_spin_Å": 4.98, "neighbours": "4 N at 1.80 to 1.93 Å", "spin_on_each_atom": {"HSE06": 0.001, "DD-PBE0": 0.001, "r²SCAN": 0.001, "PBEsol": 0.003, "PBEsol on the mesh": 0.003}, "isotropic_a_MHz": {"HSE06": -1.03, "r²SCAN": -1.32, "PBEsol": -2.22, "PBEsol on the mesh": -1.06}, "axial_b_MHz": {"HSE06": 0.38, "DD-PBE0": 0.39, "r²SCAN": 0.49, "PBEsol": 0.69, "PBEsol on the mesh": 0.56}, "principal_values_in_HSE06_MHz": [-1.46, -1.37, -0.27], "axis_of_b_in_HSE06": "0.82 -0.48 -0.32", "quadrupole_coupling_eQVzz/h_MHz": {"HSE06": -9.88, "DD-PBE0": -9.88, "r²SCAN": -9.47, "PBEsol": -9.25, "PBEsol on the mesh": -9.24}, "η_in_HSE06": 0.17}], "agreement_between_methods": {"about": "Each is against HSE06. The overlap is 1 − Σ|s − s′|/Σ(|s| + |s′|) over all atoms, and is 1 where their spins are the same. The counts and the mean are over the shells above that have a principal value of 5 MHz or more in HSE06, and the mean is of the changes' sizes, in the principal value whose axis lies nearest to that of HSE06's largest. DD-PBE0 has nearly HSE06's share of exact exchange in this host, so their agreement is little test.", "DD-PBE0": {"overlap_of_the_atoms'_spins": 1.0, "shells_with_the_same_sign_of_a": "5 of 5", "same_strongest_shell": true, "mean_change_in_the_largest_principal_value_percent": 1}, "r²SCAN": {"overlap_of_the_atoms'_spins": 0.93, "shells_with_the_same_sign_of_a": "5 of 5", "same_strongest_shell": true, "mean_change_in_the_largest_principal_value_percent": 20}, "PBEsol": {"overlap_of_the_atoms'_spins": 0.8, "shells_with_the_same_sign_of_a": "5 of 5", "same_strongest_shell": true, "mean_change_in_the_largest_principal_value_percent": 43}}, "host_crystal": {"space_group": "P6_3mc", "primitive_cell_Å": ["3.1071 0.0000 0.0000", "-1.5536 2.6908 0.0000", "0.0000 0.0000 4.9789"], "supercell_matrix": [[-4, 0, 0], [1, -2, 2], [2, 5, 0]], "nearest_image_Å": 12.4}, "run_times": ["a rough start in PBEsol or PBEsol+U, an HSE06 relaxation, and the couplings in HSE06 and then in the three other methods, and in PBEsol on a mesh, in VASP (159 atoms): 2,726 s on 16 vCPUs (AMD EPYC)."]}